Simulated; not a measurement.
{"reaction": "SnMe3Et → SnMe2Et + Me", "what": "Loss of Me from ethyltrimethyltin as a radical, in the gas", "ligands": {"Me": "methyl", "Et": "ethyl"}, "about": "Each species is calculated as one uncharged molecule in vacuum, in its lowest form found, whatever its form in a real solid, liquid or vapour. Molecules are chosen to fill series, and some have never been made.", "series": ["Loss of Me from MMe3Et as a radical, in the gas", "Loss of X from SnEtX3 as a radical, in the gas", "Loss of Me from SnMe3Z as a radical, in the gas"], "method": {"program": "The DFT code, in Gaussian basis sets, with all electrons and scalar relativity (X2C).", "structures": "Shapes, conformers and spins were searched with the learned potential OrbMol-v2. The lowest few of each spin were then relaxed in PBE0-D3(BJ), which also gave the harmonic vibrations. That used x2c-TZVPPall on C and H, and the energies' basis on other atoms.", "energies": "Single points on those structures, each with a search for lower electronic states, in x2c-TZVPPall (quadruple zeta from K on) with added diffuse functions, and with no counterpoise correction. Open shells are unrestricted, and so is a singlet where that lowers it. Each species has the spin that is lowest in ωB97M-V, which is the main method. ωB97M(2) is a double hybrid.", "CCSD(T)": "On restricted Hartree–Fock orbitals, in x2c-TZVPPall, plus MP2's change on going to x2c-QZVPPall with added diffuse functions. Hf to Hg instead have cc-pwCVTZ-PP and cc-pwCVQZ-PP, with core potentials. The valence is correlated, with any shells just under it, and the rest is frozen. It isn't extrapolated to a complete basis.", "thermal_terms": "An ideal gas at 1 bar, of rigid rotors with PBE0-D3(BJ)'s unscaled harmonic vibrations. The entropy of modes under about 100 cm⁻¹ is damped by Grimme's formula. Only one conformer counts, so entropies and free energies of floppy molecules are rough. All the methods share these terms, and the spin–orbit shift.", "charges_and_bond_orders": "Intrinsic charges and spin populations come from the DFT code's own form of intrinsic atomic orbitals, and bond orders are Wiberg–Mayer indices in similar orbitals.", "spin_orbit_coupling": "Its shift is that of self-consistent two-component PBE0, in a triple-zeta basis with spin–orbit core potentials on heavy atoms. A light degenerate radical has its first-order lowering instead, and a free F, Cl or Br atom has its hydride's shift plus that lowering (an atom's from the DFT code's built-in PBE atom)."}, "check_against_measurements": "On 36 measured main-group bond enthalpies (nearly all to H, halogens or alkyls, and none of them to Ga or In), ωB97M-V is off by a mean of 10 kJ/mol (3.1%), and passes the marks that were set beforehand. Its changes between like molecules are 18% off, and 40 of the 40 clear ones have the right sign. The other methods' mean errors are PBE0-D3(BJ) 4.7% on 39, r²SCAN-D4 5.4% on 39, ωB97M(2) 3.3%, CCSD(T) 3.3% on 38. Cases that the two ωB97M functionals were probably fitted to don't count for those.", "check_of_the_search": "Of 139 random reactions that were searched again, with 2.5 times the effort and other random starts, 0 of 263 species and 2 of 32 saddles came out over 4 kJ/mol lower. The largest fall in a barrier was 41 kJ/mol (13%). The reaction enthalpies moved by a mean of 0.1 kJ/mol (0.04%). That leaves out 1 whose repeat hadn't ended.", "products_less_reactants": {"enthalpy_at_298_K_kJ_per_mol": {"ωB97M-V": 293.3, "PBE0-D3(BJ)": 283.4, "r²SCAN-D4": 264.2, "ωB97M(2)": 297.5, "CCSD(T)": 293.0}, "agreement": "The 5 values agree on its sign. They span 33 kJ/mol, or 11% of ωB97M-V's.", "its_parts_kJ_per_mol": {"ωB97M-V electronic energy": 307.6, "spin–orbit shift": -0.3, "PBE0-D3(BJ) zero-point energy": -18.1, "heating to 298 K": 4.1}, "PBE0-D3(BJ)_entropy_at_298_K_J_per_mol_K": 156, "ωB97M-V_Gibbs_energy_at_1_bar_kJ_per_mol": {"298 K": 247, "500 K": 214, "700 K": 181}, "D3(BJ)_dispersion's_part_of_PBE0's_value_kJ_per_mol": 6.9}, "the_broken_bond_in_PBE0-D3(BJ)": {"ligand": "Me", "distances_Å": {"Sn–C": 2.151}, "bond_order": 0.88, "relaxed_force_constant_N_per_m": 210, "ligand's_intrinsic_charge_e": -0.3, "ligand's_Bader_charge_e": -0.4, "electronic_energy_to_part_the_unrelaxed_fragments_kJ_per_mol": 332, "their_relaxation_afterwards_kJ_per_mol": {"the rest": -2, "the ligand": -33}}, "ceilings_on_the_rate": {"method": "A rough ceiling, as no path was searched: the equilibrium constant, times the rate at which the two products would rejoin if every collision of hard spheres 5 Å across did so, and at most kT/h. A barrier to rejoining, a change of spin or the need to line up makes the real rate lower, perhaps by powers of ten. It's the forward rate alone, in the high-pressure limit, so a small molecule at a reactor's pressure can be far slower, and a surface far faster. The rates aren't checked against measurements, and an error of 10 kJ/mol changes one 8-fold at 300 °C. The methods share their entropies, whose error can be tenfold too, and isn't in the spread.", "200 °C": {"log10_of_the_rate_per_s": {"ωB97M-V": -14.1, "PBE0-D3(BJ)": -13.0, "r²SCAN-D4": -10.9, "ωB97M(2)": -14.6, "CCSD(T)": -14.1}, "spread_across_methods_in_powers_of_ten": 3.7, "in_ωB97M-V": {"set_by": "the products' parting", "ΔH_kJ_per_mol": 293, "log10_of_the_prefactor_of_exp(−ΔH/RT)_per_s": 18.3}}, "300 °C": {"log10_of_the_rate_per_s": {"ωB97M-V": -8.5, "PBE0-D3(BJ)": -7.6, "r²SCAN-D4": -5.8, "ωB97M(2)": -8.8, "CCSD(T)": -8.4}, "spread_across_methods_in_powers_of_ten": 3.0, "in_ωB97M-V": {"set_by": "the products' parting", "ΔH_kJ_per_mol": 293, "log10_of_the_prefactor_of_exp(−ΔH/RT)_per_s": 18.2}}, "400 °C": {"log10_of_the_rate_per_s": {"ωB97M-V": -4.5, "PBE0-D3(BJ)": -3.7, "r²SCAN-D4": -2.2, "ωB97M(2)": -4.8, "CCSD(T)": -4.5}, "spread_across_methods_in_powers_of_ten": 2.6, "in_ωB97M-V": {"set_by": "the products' parting", "ΔH_kJ_per_mol": 292, "log10_of_the_prefactor_of_exp(−ΔH/RT)_per_s": 18.2}}}, "species": [{"species": "SnMe3Et", "name": "ethyltrimethyltin", "formula": "C5H14Sn", "spin": "singlet", "starts_relaxed": {"by the learned potential": 24, "by DFT, until clearly higher": 3}, "in_PBE0-D3(BJ)": {"bonds_to_the_centre": [{"ligand": "Me", "count": 3, "distances_Å": {"Sn–C": 2.151}, "bond_order": 0.88, "relaxed_force_constant_N_per_m": 210, "ligand's_intrinsic_charge_e": -0.3}, {"ligand": "Et", "count": 1, "distances_Å": {"Sn–C": 2.159}, "bond_order": 0.86, "relaxed_force_constant_N_per_m": 204, "ligand's_intrinsic_charge_e": -0.28}], "angles_degrees": {"C–Sn–C": [109, 110, 111]}, "centre's_charge_e": {"intrinsic": 1.17, "Bader": 1.59}, "dipole_moment_D": 0.15, "highest_filled_level_eV": -7.18, "orbital_gap_eV": 6.84, "zero_point_energy_kJ_per_mol": 452.8, "entropy_at_298_K_J_per_mol_K": 449, "strongest_harmonic_infrared_bands_[cm⁻¹,km/mol]": [[531, 64], [776, 155], [3031, 47], [3057, 53], [3151, 53]], "atoms_Å": "Sn 0.000 0.000 0.000; C 0.622 -1.173 -1.692; H 1.697 -1.075 -1.846; H 0.109 -0.841 -2.595; H 0.391 -2.226 -1.528; C 1.056 -0.672 1.749; H 2.131 -0.563 1.607; H 0.758 -0.089 2.620; H 0.837 -1.723 1.942; C -2.116 -0.230 0.301; H -2.446 0.362 1.155; H -2.357 -1.277 0.490; H -2.664 0.098 -0.583; C 1.982 2.285 -0.616; C 0.496 2.069 -0.366; H 2.585 1.966 0.238; H 2.218 3.337 -0.801; H 2.331 1.719 -1.484; H -0.094 2.407 -1.222; H 0.158 2.651 0.495"}}, {"species": "SnMe2Et", "name": "ethyldimethyltin", "formula": "C4H11Sn", "spin": "doublet", "⟨S²⟩_in_ωB97M-V": 0.752, "starts_relaxed": {"by the learned potential": 24, "by DFT, until clearly higher": 3}, "in_PBE0-D3(BJ)": {"bonds_to_the_centre": [{"ligand": "Me", "count": 2, "distances_Å": {"Sn–C": 2.167}, "bond_order": 0.9, "relaxed_force_constant_N_per_m": 192, "ligand's_intrinsic_charge_e": -0.28}, {"ligand": "Et", "count": 1, "distances_Å": {"Sn–C": 2.179}, "bond_order": 0.88, "relaxed_force_constant_N_per_m": 182, "ligand's_intrinsic_charge_e": -0.25}], "angles_degrees": {"C–Sn–C": [107, 108]}, "centre's_charge_e": {"intrinsic": 0.81, "Bader": 1.12}, "centre's_intrinsic_spin_population": 0.81, "dipole_moment_D": 0.49, "highest_filled_level_eV": -5.26, "orbital_gap_eV": 2.89, "zero_point_energy_kJ_per_mol": 356.5, "entropy_at_298_K_J_per_mol_K": 410, "strongest_harmonic_infrared_bands_[cm⁻¹,km/mol]": [[507, 59], [728, 58], [775, 38], [3027, 42], [3090, 33]], "atoms_Å": "Sn 0.000 0.000 0.000; C -1.465 -0.651 1.458; H -2.417 -0.857 0.971; H -1.125 -1.550 1.970; H -1.610 0.145 2.193; C -0.743 1.841 -0.868; H -0.905 2.566 -0.068; H -1.689 1.664 -1.380; H -0.025 2.249 -1.577; C 1.602 1.559 2.119; C 1.835 0.474 1.077; H 0.858 1.257 2.860; H 2.521 1.796 2.665; H 1.250 2.488 1.665; H 2.196 -0.447 1.538; H 2.582 0.782 0.344"}}, {"species": "Me", "name": "methyl radical", "formula": "CH3", "smiles": "[CH3]", "spin": "doublet", "⟨S²⟩_in_ωB97M-V": 0.753}], "run_times": ["search over shapes, conformers and spins, with the learned potential OrbMol-v2, 3 runs (4 to 20 atoms): 14 to 104 s each on 4 vCPUs (AMD EPYC).", "PBE0-D3(BJ) relaxations and vibrations, in the DFT code, 2 runs (16 to 20 atoms): 227 to 276 s each on 8 vCPUs (AMD EPYC).", "single points in four functionals, with PBE0's charges and bond orders, in the DFT code, 2 runs (16 to 20 atoms): 84 to 117 s each on 8 vCPUs (AMD EPYC).", "PBE0-D3(BJ) relaxations and vibrations, in the DFT code (4 atoms): 14 s on 4 vCPUs (Intel Xeon).", "single points in four functionals, with PBE0's charges and bond orders, in the DFT code (4 atoms): 15 s on 4 vCPUs (AMD EPYC).", "PBE0 single points without and with spin–orbit coupling, in the DFT code (20 atoms): 16 s on 8 vCPUs (AMD EPYC).", "CCSD(T) in a triple-zeta basis, and MP2 in a quadruple-zeta one, in the DFT code, 2 runs (16 to 20 atoms): 361 to 500 s each on 16 vCPUs (AMD EPYC).", "PBE0 single points without and with spin–orbit coupling, in the DFT code, 2 runs (4 to 16 atoms): 3 to 69 s each on 4 vCPUs (AMD EPYC).", "CCSD(T) in a triple-zeta basis, and MP2 in a quadruple-zeta one, in the DFT code (4 atoms): 4 s on 4 vCPUs (AMD EPYC).", "PBE0-D3(BJ) single points of the two unrelaxed fragments, in the DFT code (16 atoms): 9 s on 4 vCPUs (AMD EPYC)."]}